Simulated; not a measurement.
{"property": "migration barrier of a dopant or an impurity", "host": "HfZrO4", "host_structure": "ordered ferroelectric", "guest": "N", "defect": "interstitial N", "charge": 3, "unpaired_electrons": 0, "choice_of_charge": "A rough first look in r²SCAN tried the charges +3, +1, −1 and −3. This one was taken as the lowest of those over part of the gap. It needn't be the stable one at a given Fermi level.", "definition": "The highest point of the lowest path that was found on which the guest can travel without end in at least one direction, counted from the defect's lowest form (a form is a relaxed local minimum), at a fixed charge and spin. As for diffusion in equilibrium, the path needn't pass through that form, though a guest that starts there has to get out of it first. The guest may take a host atom's site while that atom stays beside it (within 3.3 Å for the lowest form, unless the path has a lower one, and about 4.7 Å on the way, or 0.3 Å more in the larger cell). It leaves out the energy to form the defect, and any trapping at others.", "method": "Plane-wave PAW DFT in our DFT code, on the host's r²SCAN lattice, with the supercell fixed and all atoms free. Forms were relaxed from many starts and joined by climbing-image elastic bands, in r²SCAN at 420 eV, in 96 sites with one mean-value k-point. The search then went on from its low forms and hops in 240 sites with the Γ point. In all it took 148 relaxations and 148 bands in r²SCAN. r²SCAN's barrier is from single points on the deciding structures, at 520 eV with one mean-value k-point. HSE06's adds to each of those the change from r²SCAN to HSE06 in the 96-site cell, where both relaxed the forms and the bands. HSE06 had no search of its own. The barrier has no spin polarisation. Single points at 420 eV, with the searches' k-points, then tested the lowest form and the highest saddle against r²SCAN's triplet and, if that lay under 2.5 eV above, against a start with opposite spins. Warnings about magnetism can come from those. A charged cell has a uniform background, and no correction, which would nearly cancel in a barrier. There is no zero-point, thermal, spin–orbit or added dispersion term.", "known_errors": "Against measured barriers of interstitials, r²SCAN missed 13 in covalent semiconductors, mostly silicon, by 0.11 eV on average (at worst 0.75 too low); 5 of H, Li and He in TiO₂, SnO₂ and In₂O₃ by 0.42 eV on average (at worst 1.15 too low); and 10 loosely measured ones, most in nitrides, by 0.43 eV on average (at worst 1.15 too low). HSE06 did about as well. None was of a halogen or in HfO₂, ZrO₂ or Al₂O₃, and a measured barrier can include trapping or be along a harder direction. The search can miss a lower form or path. A second one, with other random starts and twice the effort, moved 3 of 97 barriers by over 0.1 eV. VASP, on the same structures, came within 0.02 eV of 18 r²SCAN barriers of closed-shell defects in hosts with a gap, on average, and 0.11 at worst.", "migration_barrier_eV": {"r2SCAN": 0.94, "HSE06": 1.25}, "r2SCAN_barrier_is_for_travel": "along [1 -1 0]", "directions": {"about": "These are r²SCAN's as relaxed, and those by extent count from form A. Directions and planes are in the conventional cell, and stand for their equivalents, which together may span more dimensions than one path does. All but the lowest had a lighter search, and so are upper bounds.", "r2SCAN_barriers_by_extent_of_travel_eV": {"along [1 -1 0]": 0.94, "within the (0 0 1) plane": 1.01, "in all three dimensions": 1.07}}, "path": {"about": "Structures and energies here are r²SCAN's as relaxed, before the final single points, and energies count from form A. A letter stands for all of a form's copies by symmetry, and a hop may be taken either way. Up to five of the lowest forms are listed, with those on the path. Other atoms than those named may lie well off their sites.", "forms": {"A": {"r2SCAN_energy_eV": 0.0, "is": "N between the sites. Nearest to the guest are 3 O at 1.42 to 1.43 Å."}, "B": {"r2SCAN_energy_eV": 0.01, "is": "N between the sites. Nearest to the guest are 3 O at 1.41 to 1.43 Å."}, "C": {"r2SCAN_energy_eV": 0.12, "is": "N between the sites. Nearest to the guest are 2 O at 1.27 Å."}, "D": {"r2SCAN_energy_eV": 0.14, "is": "N between the sites. Nearest to the guest are 2 O at 1.25 to 1.30 Å."}, "E": {"r2SCAN_energy_eV": 0.14, "is": "N between the sites. Nearest to the guest are 3 O at 1.37 to 1.45 Å."}, "F": {"r2SCAN_energy_eV": 0.21, "is": "N between the sites. Nearest to the guest are 2 O at 1.27 Å."}, "G": {"r2SCAN_energy_eV": 0.23, "is": "N between the sites. Nearest to the guest are 3 O at 1.40 to 1.45 Å."}, "H": {"r2SCAN_energy_eV": 0.25, "is": "N between the sites. Nearest to the guest are 3 O at 1.36 to 1.47 Å."}, "I": {"r2SCAN_energy_eV": 0.34, "is": "N between the sites. Nearest to the guest are 3 O at 1.37 to 1.47 Å and 1 Hf at 2.09 Å."}, "J": {"r2SCAN_energy_eV": 0.35, "is": "N between the sites. Nearest to the guest are 2 O at 1.25 to 1.26 Å."}, "K": {"r2SCAN_energy_eV": 0.36, "is": "N between the sites. Nearest to the guest are 2 O at 1.24 to 1.27 Å."}, "L": {"r2SCAN_energy_eV": 0.36, "is": "N between the sites. Nearest to the guest are 3 O at 1.39 to 1.42 Å."}, "M": {"r2SCAN_energy_eV": 0.63, "is": "N between the sites. Nearest to the guest are 3 O at 1.38 to 1.45 Å."}}, "hops": [{"hop": 1, "between": ["A", "D"], "largest_moves": "N by 1.3 Å", "r2SCAN_energies_along_it_eV": [0.0, 0.33, 0.35, 0.78, 0.29, 0.14]}, {"hop": 2, "between": ["I", "D"], "largest_moves": "N by 0.9 Å", "r2SCAN_energies_along_it_eV": [0.34, 0.81, 0.86, 0.91, 0.33, 0.14]}, {"hop": 3, "between": ["F", "I"], "largest_moves": "N by 0.5 Å", "r2SCAN_energies_along_it_eV": [0.21, 0.23, 0.3, 0.36, 0.34]}, {"hop": 4, "between": ["F", "B"], "largest_moves": "N by 1.3 Å", "r2SCAN_energies_along_it_eV": [0.21, 0.29, 0.62, 0.35, 0.01]}, {"hop": 5, "between": ["B", "G"], "largest_moves": "N by 0.7 Å", "r2SCAN_energies_along_it_eV": [0.01, 0.31, 0.38, 0.42, 0.23]}, {"hop": 6, "between": ["J", "G"], "largest_moves": "N by 1.6 Å", "r2SCAN_energies_along_it_eV": [0.35, 0.48, 0.54, 0.94, 0.9, 0.41, 0.23], "is_the_highest": true}, {"hop": 7, "between": ["L", "J"], "largest_moves": "N by 1.0 Å", "r2SCAN_energies_along_it_eV": [0.36, 0.65, 0.49, 0.38, 0.35]}, {"hop": 8, "between": ["K", "L"], "largest_moves": "N by 0.6 Å", "r2SCAN_energies_along_it_eV": [0.36, 0.41, 0.51, 0.42, 0.36]}, {"hop": 9, "between": ["K", "M"], "largest_moves": "O by 0.8 Å and N by 0.7 Å", "r2SCAN_energies_along_it_eV": [0.36, 0.66, 0.86, 0.71, 0.63]}, {"hop": 10, "between": ["H", "M"], "largest_moves": "Zr by 0.8 Å and N by 0.8 Å", "r2SCAN_energies_along_it_eV": [0.25, 0.51, 0.82, 0.72, 0.63]}, {"hop": 11, "between": ["H", "C"], "largest_moves": "N by 0.4 Å", "r2SCAN_energies_along_it_eV": [0.25, 0.27, 0.21, 0.14, 0.12]}, {"hop": 12, "between": ["A", "C"], "largest_moves": "N by 1.3 Å", "r2SCAN_energies_along_it_eV": [0.0, 0.29, 0.57, 0.19, 0.12]}], "a_sequence_of_hops_that_repeats": [1, 2, 3, 4, 5, 6, 7, 8, 9, 10, 11, 12], "at_the_highest_saddle": "Nearest to the guest are 2 O at 1.31 to 1.32 Å and 1 O at 1.90 Å."}, "r2SCAN_as_relaxed_by_sites_in_the_supercell_eV": {"96": 0.97, "240": 0.94, "96, for the larger cell's form and saddle": 0.91}, "structures": {"about": "The cells are the host's r²SCAN ones. The atoms are those within 4.5 Å of the guest, in Å from it, as r²SCAN relaxed them. The saddle needn't lie beside the lowest form.", "space_group": "Pc (7)", "conventional_cell_ang": [[5.079, 0.0, 0.0], [0.0, 5.051, 0.0], [-0.016, 0.0, 5.266]], "supercell_ang": [[10.173, -10.103, -5.266], [-10.173, -10.103, 5.266], [-5.046, -10.103, -10.531]], "lowest_form": ["N 0.00 0.00 0.00", "O 1.25 0.62 -0.26", "O -0.73 0.16 -1.21", "O -0.64 0.85 0.95", "Hf -0.11 -1.14 1.97", "Hf -0.21 2.22 -0.82", "O -1.45 -1.97 0.36", "O 1.19 -2.09 0.54", "O 1.64 0.01 2.37", "Zr 2.47 -1.12 -1.12", "Zr -2.81 -1.03 -1.01", "O 1.66 0.01 -2.82", "O 1.10 3.14 0.50", "O 1.12 -2.38 -2.12", "Zr 2.38 1.76 1.65", "Hf -0.15 -3.36 -0.70", "O -1.40 -2.18 -2.29", "O -3.37 0.76 -0.20", "O -1.51 3.21 0.38", "Hf -0.08 -1.02 -3.44", "O -0.87 0.02 3.57", "O 1.16 2.79 -2.13", "Zr -2.83 1.79 1.60", "O -1.45 2.76 -2.35", "O 1.10 -2.36 3.16", "O -1.43 -2.41 2.98", "O -3.41 0.03 2.39", "O 4.04 0.65 0.93", "O -1.44 2.68 2.92", "O 3.71 -2.02 0.28", "O -0.86 0.70 -4.13", "O 1.08 2.72 3.15", "O -3.37 0.01 -2.79", "O 4.15 0.04 -1.66", "O -4.00 -1.96 0.51", "Zr 2.44 -3.42 1.57"], "highest_saddle": ["N 0.00 0.00 0.00", "O -0.95 -0.03 -0.91", "O 0.02 -1.14 0.66", "O 1.59 0.27 -0.99", "O -1.05 0.64 1.89", "Zr 0.72 2.11 0.46", "O 1.69 0.75 1.68", "Hf -2.46 -0.53 0.65", "Zr 0.45 -0.72 -2.64", "O -0.22 -2.40 -1.65", "O -0.28 2.64 -1.44", "Zr 0.41 -0.51 2.98", "Hf 2.96 -0.65 0.58", "O 2.27 -2.33 -0.36", "Zr 0.45 -3.41 0.09", "Hf -2.14 1.87 -2.11", "O 2.18 -1.62 2.28", "O -3.38 0.44 -1.02", "O -2.80 -2.27 -0.33", "O -0.87 0.75 -3.44", "O 2.37 2.80 -0.42", "O -0.45 3.55 1.12", "O -3.56 0.85 1.64", "O -2.92 -1.60 2.28", "O -2.89 2.80 -0.36", "Hf 2.96 1.76 -2.17", "O 2.28 -1.62 -3.04", "O 1.70 0.75 -3.70", "O -0.37 -2.25 3.56", "O 4.12 0.40 -0.87", "Hf -2.20 1.81 3.21", "O 2.00 3.31 2.08", "O -2.83 -1.57 -2.97", "Hf -2.15 -3.28 -2.11"]}, "warnings_in_any_run_including_those_set_aside": {"cutoff_below_recommended": "The cutoff of 420 eV is below the recommended 500 eV.", "lost_moment": "An atom or the cell lost its initial magnetic moment.", "changed_spin": "The magnetic moment of an atom or the cell changed by 0.1 Bohr magnetons between two SCF runs.", "changed_orbitals": "An atom's p, d or f electrons moved to other orbitals or atoms between two SCF runs.", "neb_end_point": "The first end point is at least 0.227 eV higher than another geometry on the same side of the energy maximum, so the barrier from this end point is underestimated.", "barrier_in_doubt": "The barrier may be inaccurate."}, "run_times": ["a first look at one charge, with several r²SCAN relaxations side by side, in our DFT code (97 atoms): 830 s on 16 vCPUs (AMD EPYC).", "a stretch of the search, which is many r²SCAN relaxations and elastic bands, in our DFT code, 5 runs (97 to 241 atoms): 4,428 to 6,806 s each on 16 vCPUs (AMD EPYC).", "r²SCAN single point, in our DFT code, 2 runs (97 atoms): 26 to 32 s each on 16 vCPUs (AMD EPYC).", "r²SCAN single point, at the higher cutoff and on the finer mesh, in our DFT code, 9 runs (241 atoms): 93 to 123 s each on 16 vCPUs (AMD EPYC).", "relaxations in r²SCAN and then in HSE06, in our DFT code, 3 runs (97 atoms): 143 to 154 s each on 16 vCPUs (AMD EPYC).", "elastic bands in r²SCAN and then in HSE06, with their ends' relaxations, in our DFT code, 6 runs (97 atoms): 652 to 1,025 s each on 16 vCPUs (AMD EPYC).", "HSE06 single point, in our DFT code (97 atoms): 90 s on 16 vCPUs (AMD EPYC).", "r²SCAN single points that test a closed shell against spin-polarised states, in our DFT code (241 atoms): 346 s on 16 vCPUs (AMD EPYC).", "r²SCAN and HSE06 single points that test a closed shell against spin-polarised states, in our DFT code, 2 runs (97 atoms): 312 to 364 s each on 16 vCPUs (AMD EPYC)."]}